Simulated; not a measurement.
{"formula": "Sc3Zn2In3", "space_group": "P-62m", "property": "electric field gradients and quadrupole couplings", "method": {"name": "r²SCAN", "program": "dft", "known_error": "In our tests on 74 crystals, 83 quadrupole couplings of various elements lay typically 10% from the measured ones, and within 25% four times in five, though small ones can be far off."}, "notes": ["The gradients are for atoms at rest. Vzz is the tensor's principal value of largest size. A coupling is the size of eQVzz/h, for the isotope's tabulated quadrupole moment Q (Stone, IAEA, INDC(NDS)-0833, 2021).", "Spin–orbit coupling is left out, which can move the gradients at and beside In. In our tests it moved some heavy elements' by next to nothing, and Bi's in Bi₂Se₃ by over half."], "caution": "Some of these results are doubtful; see the notes after them.", "values": {"sites": {"Sc": {"Vzz_1e21_V_per_m2": 2.1, "asymmetry": 0.33, "isotope": "45Sc", "quadrupole_coupling_size_MHz": 11.2, "highest_NQR_line_MHz": 2.37}, "Zn": {"Vzz_1e21_V_per_m2": -1.72, "asymmetry": 0.0, "isotope": "67Zn", "quadrupole_coupling_size_MHz": 5.08, "highest_NQR_line_MHz": 1.52}, "In": {"Vzz_1e21_V_per_m2": -7.6, "asymmetry": 0.19, "Vzz_axis": "at right angles to c", "isotope": "115In", "quadrupole_coupling_size_MHz": 142, "highest_NQR_line_MHz": 23.6}}}, "structure": {"cell": {"a": 7.37, "c": 3.492}, "sites": [["Sc", "3f", 0.4068, 0, 0], ["Zn", "2d", "1/3", "2/3", 0.5], ["In", "3g", 0.757, 0, 0.5]], "relaxed_in": "r²SCAN", "starting_structure": "a calculated one from the Alexandria database"}, "ground_state": {"method": "r²SCAN", "program": "dft", "energy_above_hull_meV_per_atom": 44, "magnetic_order": "none", "kind_of_order_is_decided_in_this_method": false}, "notes_on_the_results": {"notes": ["By Löwdin's projections, In's p orbital along the axis of Vzz holds 1.01 electrons, and the two across it 0.82 each on average. These counts move charge from anions to cations, so they compare only between sites with like neighbours, and to about 0.03 electron. In our tests an imbalance of under 0.2 electron followed the gradient poorly.", "At Sc and Zn, a coarser mesh of k-points may change the gradient by up to a quarter, or by 0.04 × 10²¹ V/m² where it is small.", "The remaining notes are on the crystal's structure and ground state.", "The magnetic order is undecided, since the lowest states are too close to rank with confidence."]}, "run_times": {"this_property": ["r²SCAN single point with electric field gradients (8 atoms, 2,783 k-points): 18 s on 16 vCPUs (AMD EPYC).", "r²SCAN single point with electric field gradients (8 atoms, 1,458 k-points): 43 s on 4 vCPUs (AMD EPYC).", "r²SCAN single point (8 atoms, 686 k-points): 28 s on 4 vCPUs (AMD EPYC).", "Together these used 9.5 vCPU-minutes."]}}